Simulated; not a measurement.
{"formula": "Al4C3", "space_group": "R-3m", "property": "point defect", "of": {"defect": "P on C's site", "site": ["C", "3a", 0, 0, 0]}, "method": {"name": "HSE06 supercell at one k-point, with the atoms held where r²SCAN left them after a search in PBEsol, and corrected for its size", "program": "VASP 6.6.1, with our DFT code for the band gap and the permittivities, and pydefect 0.10.1 for the correction", "known_error": "Twenty donors' levels were 0.13 eV from measured ones on average, but the eight deeper than 0.1 eV were 0.3 off and the worst 1.2."}, "notes": ["Only the nearest neighbours are listed, so longer bonds may be left out.", "The remaining notes are on the crystal's structure and ground state.", "The gap in r²SCAN is typically 20 to 30% too narrow, by our tests."], "caution": "Some of these results are doubtful; see the notes after them.", "structure": {"cell": {"a": 3.337, "c": 24.948}, "sites": [["Al", "6c", 0, 0, 0.1301], ["Al", "6c", 0, 0, 0.2935], ["C", "3a", 0, 0, 0], ["C", "6c", 0, 0, 0.2168]], "relaxed_in": "r²SCAN", "starting_structure": "a measured one from the Crystallography Open Database"}, "values": {"host_band_gap_eV": 2.16, "stable_charges": [1, 0], "transition_levels": [{"charges": "+1/0", "above_valence_band_eV": null, "below_conduction_band_eV": null}]}, "ground_state": {"method": "r²SCAN", "program": "our DFT code", "energy_above_hull_meV_per_atom": 0, "magnetic_order": "none"}, "notes_on_the_results": {"notes": ["Charges from +1 to −1 were calculated, in a supercell of 63 atoms whose images lie 9.8 Å apart. There, at one k-point, VASP relaxed nine defect structures with PBEsol, and then, with r²SCAN, the best at each charge that the defect held. A relaxation stops, often at its first step in the second functional, once it is predicted to gain under 4 meV more in the first or 8 meV in the second, and that gain is counted. One that runs out of steps may have up to 50 meV left. The size correction (after Kumagai and Oba) uses a static permittivity of 15.3 to 17.1 by axis. Of two sites it is on the one that is lowest at a charge of +1, by 1.14 eV in PBEsol. Its other charges were started only there, and on another site its levels may differ.", "VASP then ran HSE06 on three of the defect's structures and on the perfect cell, with the atoms held. Those are the states that were stable in r²SCAN or might become so, and the hybrid hasn't tested any other charge. The valence-band top is the perfect cell's highest level, moved by r²SCAN's step from its k-point to the true top, and the gap of 2.2 eV is HSE06's by our DFT code.", "A carrier that is widely spread in r²SCAN isn't shown to be localised in the hybrid. In so small a cell its exchange with itself and the size correction then make its level too deep, so that isn't settled.", "As the Fermi level rises through the gap, the defect's charge goes from +1 to 0. (+1/0) isn't settled, and came out 2.06 eV above the valence-band top and 0.10 eV below the conduction-band bottom. No negative state was found to be stable in the gap (though the crossing (0/−1) lies only 0.22 eV inside the conduction band).", "Counting from the valence-band top, the study from r²SCAN's energies, in the same gap, has (+1/0) at 2.09 eV.", "At a charge of +1, it has 6 Al at 2.40 Å, where C had 6 Al at 2.17 Å. At a charge of 0, with one unpaired electron, it has 6 Al at 2.41 Å, where C had 6 Al at 2.17 Å."]}, "run_times": {"this_property": ["Our DFT code, r²SCAN single point (7 atoms, 121 k-points): 3 s on 4 vCPUs (AMD EPYC).", "Our DFT code, HSE06 single point with band energies (7 atoms, 121 k-points, bands at 3 k-points): 17 s on 16 vCPUs (AMD EPYC).", "Our DFT code, r²SCAN single point with band energies (7 atoms, 432 k-points, bands at 4 k-points): 2 s on 4 vCPUs (AMD EPYC).", "Our DFT code, r²SCAN DFPT Γ-point phonons, permittivity and Born charges with their ground state (7 atoms, 256 k-points, 256-point k-mesh for the field's response in a reduced basis): 94 s on 16 vCPUs (Intel Xeon).", "pydefect, finite-size charge corrections, 11 runs: 2 to 3 s each on 4 vCPUs (AMD EPYC), summing to 29 s.", "Its runs, timed or not, include those on the perfect crystal, and the semilocal search for the defect's structures."]}}